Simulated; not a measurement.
{"formula": "AgInP2Se6", "space_group": "P-31c", "property": "lattice thermal conductivity", "of": {"temperature_K": 600}, "method": {"name": "the phonons' Boltzmann equation with three-phonon, four-phonon and isotope scattering, and wave-like tunnelling between branches, on forces from r²SCAN+rVV10", "program": "The DFT code, phono3py 4.13 and FourPhonon 1.3, with our own scripts for the force constants", "known_error": "In our tests near 300 K, some in PBEsol, crystals that were too anharmonic for this method or had imaginary modes came out at 0.3 to 4 times the measured value."}, "notes": ["Wavevectors q are in the reciprocal axes of the conventional cell.", "The remaining notes are on the crystal's structure and ground state.", "r²SCAN+rVV10 puts Cu's and Ag's filled d levels too high, so such a compound's gap is typically 0.6 to 1.1 eV too narrow, and can close."], "caution": "Some of these results are doubtful; see the notes after them.", "structure": {"cell": {"a": 6.492, "c": 13.416}, "sites": [["Ag", "2c", "1/3", "2/3", 0.25], ["In", "2a", 0, 0, 0.25], ["P", "4f", "1/3", "2/3", 0.6656], ["Se", "12i", 0.0159, 0.3373, 0.6183]], "relaxed_in": "r²SCAN+rVV10", "starting_structure": "a measured one from the Crystallography Open Database"}, "values": {"conductivity_W_per_m_K": null}, "ground_state": {"method": "r²SCAN+rVV10", "program": "dft", "energy_above_hull_meV_per_atom": 0, "magnetic_order": "none"}, "notes_on_the_results": {"notes": ["The conductivity isn't settled, since at 600 K the calculated widths of its phonons are on average 20.7% of their frequencies, counting none as over 100%, and we trust this perturbation theory only up to 8%. Without four-phonon scattering, whose calculated rates are unsure once they are so high, the mean width would be 13.3%. The fitted force constants give no imaginary phonon.", "Much of the heat would pass by tunnelling between modes, which this method overestimates in a crystal of weakly bound layers, chains or molecules. The solution itself came to 0.32 W/(m K), as a mean over directions. That and the figures below may be far off, and count as no values. In our tests, crystals that were too anharmonic mostly came out at 0.4 to 0.9 times their measured conductivities, but CuI at 4 times. The force constants were fitted to the forces in 70 randomly displaced supercells, with Born charges found by perturbation theory with r²SCAN.", "By direction, the solution came to 0.38 W/(m K) in the plane of a and b, and 0.20 along c. The lowest isn't settled, since much of it is tunnelling between modes, which this method overestimates across weakly bound layers or chains.", "The heat capacity is 1.65 MJ/(m³ K). In displacements as large as classical thermal motion's, the cubic forces are 26% of the harmonic ones. The strongest bonds set that figure, which says little of a loosely held atom. Over all the modes, most of which carry little heat, the phonons' widths are on average 20.7% of their frequencies, and would be 13.3% without four-phonon scattering. Four-phonon collisions make 36% of the scattering of those that carry the heat.", "Half of the heat is carried by phonons below 27 cm⁻¹, and nine tenths below 188, in a spectrum that reaches 458 and whose widest gap runs from 310 to 425. Half is carried by free paths of over 2.8 nm, in modes that hold 0.50% of the heat capacity. Half is carried by phonons that are faster than 1.4 km/s, and half by those that live longer than 1.4 ps. These medians follow whichever modes still carry the heat, so more scattering can raise them.", "By frequency, in steps of 50 cm⁻¹ from zero, the shares of the heat are 68, 12, 6, 5, 0, 0, 1, 0 and 7%, with 1% above 450. By branch, counted from the lowest at each wavevector, the first 6 carry 19, 17, 7, 3, 6 and 9%, and the other 54 together 40%.", "These are the 8 modes with the largest shares of the heat on this mesh of 405 wavevectors, each with its number of equivalent wavevectors, its frequency, speed and lifetime, and their joint share: branch 6 at q = (1/9, 0, 1/5), ×12, 27 cm⁻¹, 3.4 km/s, 1.9 ps, 7.4%; branch 1 at q = (1/9, 0, 1/5), ×12, 14 cm⁻¹, 1.6 km/s, 8.0 ps, 7.1%; branch 2 at q = (1/9, 0, 1/5), ×12, 16 cm⁻¹, 2.0 km/s, 4.8 ps, 6.8%; branch 2 at q = (1/9, 0, 0), ×6, 15 cm⁻¹, 2.1 km/s, 5.9 ps, 5.5%; branch 1 at q = (1/9, 0, 0), ×6, 9 cm⁻¹, 1.3 km/s, 11 ps, 4.1%; branch 5 at q = (1/9, 0, 0), ×6, 26 cm⁻¹, 3.8 km/s, 1.3 ps, 4.0%; branch 3 at q = (0, 0, 1/5), ×2, 12 cm⁻¹, 2.3 km/s, 11 ps, 3.1%; branch 7 at q = (1/9, 0, 2/5), ×12, 31 cm⁻¹, 2.6 km/s, 1.6 ps, 2.8%. The modes nearest Γ also stand for the longer waves that the mesh misses, so their shares, and those of the lowest frequencies, depend on the mesh. The four-phonon rates are sampled at random, so the lifetime and share of a mode that is scattered mostly that way can be far off.", "It would be 33% higher without four-phonon scattering, the same with one isotope of each element, and the same by relaxation times, which treat every collision as resisting the flow. Tunnelling between modes gives 63% of it, or 0.20 W/(m K), which is left out of the shares of the heat above. Our own correction for the longest sound waves, which phono3py's mesh samples poorly, gives 6% of the conductivity. In grains of 100 nm, whose walls scatter every phonon, it is 0.31 W/(m K), or 97% as much. That includes 0.20 W/(m K) of tunnelling, which was calculated again with the walls' scattering added to the modes' widths. Of the heat in those grains, tunnelling aside, half is carried below 29 cm⁻¹ and nine tenths below 190, and the lowest three branches carry 39%. Tunnelling isn't calculated again for the mean values without four-phonon scattering and with one isotope of each element, but is held at 0.20 W/(m K).", "By the fitted force constants, the lowest optical mode at Γ is 24 cm⁻¹, moving the atoms mostly perpendicular to c, with 56% of its kinetic energy on Se, 20% on Ag and 17% on In; and the lowest mode of the waves that double the cell, at A, is 16 cm⁻¹, moving the atoms mostly perpendicular to c, with 60% of its kinetic energy on Se, 16% on Ag and 16% on In. Under 40 cm⁻¹ the fit can be off by tens of cm⁻¹, and can hide a weak instability. A mode can be low because its atoms are heavy, so these shares needn't show which atom is held most loosely.", "At 600 K its phonons are strongly damped. Heat then also shifts their frequencies, which is left out, and can change the value by a third or more.", "A separate calculation of its harmonic spectrum, by frozen waves, found no imaginary mode at its own wavevectors."]}, "run_times": {"this_property": ["Drawing of randomly displaced supercells: 2 s on 4 vCPUs (AMD EPYC).", "r²SCAN+rVV10 single point, 29 runs: from 38 s (80 atoms, 3 k-points) to 6.1 min (60 atoms, 6 k-points) on 4 vCPUs, summing to 56 min.", "r²SCAN+rVV10 single point, 44 runs: from 16 s (60 atoms, 6 k-points) to 1.8 min (100 atoms, 4 k-points) on 16 vCPUs, summing to 29 min.", "r²SCAN+rVV10 single point (100 atoms, 4 k-points): 3 s on one H100 GPU.", "r²SCAN DFPT permittivity and Born charges with their ground state (20 atoms, 75 k-points, further k-points of its own for the field's response): 7.2 min on 4 vCPUs (Intel Xeon 6975P-C).", "phono3py and FourPhonon, phonon Boltzmann transport with three-phonon scattering and randomly sampled four-phonon processes, after a fit of force constants to given forces (20 atoms, 405 three-phonon q-points): 4.7 min on 16 vCPUs (AMD EPYC).", "Together these used 13 vCPU-hours and 3 s of an H100."]}}